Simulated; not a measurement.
{"material": "Tl(0001) on V-ended VB₂(0001) (aluminium diboride structure)", "family": "metal films on borides", "design": {"metal": "Tl(0001)", "substrate": "VB2(0001):V"}, "interface": "Tl(0001) on V-ended VB₂(0001) (aluminium diboride structure)", "metal_structure": "hcp", "model": "A clean film on a clean face, at 0 K. It is strained to a common cell with at least six of its atoms to a layer, and never to a smaller one or a multiple of that, even where the two lattices match, so it usually meets the face at many different sites. The work of adhesion is the work to part them, or twice the metal's surface energy if that is less. The contact angle follows from it by the Young–Dupré equation.", "method": "r²SCAN+rVV10 with PAW at 450 eV, in the DFT code. The learned potential PET-MAD searched for the face's reconstruction and the film's placing, and DFT relaxed the lowest that it found, with the ceramic's lower half held and the film's outer layers rigid. There is no dipole correction. Each material's crystal and surface energy, and an insulator's band edges, were calculated once beforehand, and aren't among this design's timed runs.", "check_against_measurements": {"summary": "The work of adhesion was compared with published wetting, mostly read at second hand (Samsonov 1973, Passerone 2006 and 2007, and others). Nearly all is of liquid drops, whose works were divided by 0.78, the median ratio of the liquids' measured tensions to the calculated surface energies. On 18 pairs, changes were 1.21 J/m² off, against 1.36 for predicting none. All 18 were calculated to wet fully, though 13 were measured at over 90°, perhaps on oxidised faces. Each value is then twice the metal's surface energy, whatever the substrate. With one disputed pair, Cu on TiB₂, the method is no better than predicting no change. The height is unchecked. Those pairs are all on TiB₂, ZrB₂ and HfB₂, so the other borides are unchecked, as are films of Sb, Bi and compounds.", "properties": {"work of adhesion": {"bar": "missed, with an error in a change of 1.21 J/m² where at most 0.45 was allowed, and 55% of signs right where 80% were needed", "least_change_taken_as_resolved": "1.3 J/m²"}}}, "known_limit": "The work to part is the strained film's, while the metal's surface energy is the unstrained one. The contact angle, the cap on the work of adhesion and any interface energy therefore mix the two, and may be biased where the strain changes the film's area by over 5%, as it does in this cell. The size of that bias wasn't calculated.", "work_of_adhesion_J_per_m2": 0.94, "work_to_part_J_per_m2": 2.54, "work_to_part_before_sides_relax_J_per_m2": 2.73, "work_to_part_by_PET_MAD_J_per_m2": 2.3, "given_back_as_sides_relax_J_per_m2": {"film": 0.17, "ceramic": 0.01}, "contact_angle_degrees": 0, "metal_surface_energy_J_per_m2": 0.47, "ceramic_surface_energy_mean_of_both_faces_J_per_m2": 3.79, "first_layer_above_highest_ceramic_atom_angstrom": 2.41, "first_layer_to_nearest_ceramic_atom": {"Tl–B": {"least_angstrom": 3.71, "mean_angstrom": 3.85, "film_atoms": 7, "film_atoms_near_the_least": 7, "near_means_within_angstrom": 0.35}, "Tl–V": {"least_angstrom": 2.69, "mean_angstrom": 2.76, "film_atoms": 7, "film_atoms_near_the_least": 7, "near_means_within_angstrom": 0.35}}, "in_the_top_angstrom_of_a_cell_of_the_bare_face": "1 V", "area_angstrom2": 69.4, "film_principal_strains": [-0.0304, -0.0304], "angle_as_laid_between_film_shortest_in_plane_bond_and_face_shortest_repeat_degrees": 19.1, "k_mesh": [3, 3, 1], "structure_relaxed_by_PET_MAD": {"cell_angstrom": [[8.95, 0.0, 0.0], [-4.475, 7.751, 0.0], [0.0, 0.0, 29.464]], "elements": ["B", "B", "B", "B", "B", "B", "B", "B", "B", "B", "B", "B", "B", "B", "B", "B", "B", "B", "V", "V", "V", "V", "V", "V", "V", "V", "V", "B", "B", "B", "B", "B", "B", "B", "B", "B", "B", "B", "B", "B", "B", "B", "B", "B", "B", "V", "V", "V", "V", "V", "V", "V", "V", "V", "B", "B", "B", "B", "B", "B", "B", "B", "B", "B", "B", "B", "B", "B", "B", "B", "B", "B", "V", "V", "V", "V", "V", "V", "V", "V", "V", "Tl", "Tl", "Tl", "Tl", "Tl", "Tl", "Tl", "Tl", "Tl", "Tl", "Tl", "Tl", "Tl", "Tl", "Tl", "Tl", "Tl", "Tl", "Tl", "Tl", "Tl", "Tl", "Tl", "Tl", "Tl", "Tl", "Tl", "Tl"], "positions_angstrom": [[0.0, 1.723, 5.5], [-1.492, 4.307, 5.5], [-2.983, 6.89, 5.5], [2.984, 1.723, 5.5], [1.492, 4.307, 5.5], [0.0, 6.89, 5.5], [5.967, 1.723, 5.5], [4.475, 4.307, 5.5], [2.984, 6.89, 5.5], [1.492, 0.862, 5.5], [0.0, 3.446, 5.5], [-1.492, 6.029, 5.5], [4.475, 0.862, 5.5], [2.984, 3.446, 5.5], [1.492, 6.029, 5.5], [7.459, 0.862, 5.5], [5.967, 3.446, 5.5], [4.475, 6.029, 5.5], [-0.0, 0.0, 7.028], [-1.492, 2.584, 7.028], [-2.984, 5.168, 7.028], [2.983, 0.0, 7.028], [1.492, 2.584, 7.028], [-0.0, 5.168, 7.028], [5.967, 0.0, 7.028], [4.475, 2.584, 7.028], [2.983, 5.168, 7.028], [-0.0, 1.722, 8.507], [-1.492, 4.306, 8.507], [-2.983, 6.89, 8.507], [2.983, 1.722, 8.507], [1.492, 4.306, 8.507], [-0.0, 6.89, 8.507], [5.967, 1.722, 8.507], [4.475, 4.306, 8.507], [2.983, 6.89, 8.507], [1.492, 0.861, 8.507], [-0.0, 3.445, 8.507], [-1.492, 6.029, 8.507], [4.475, 0.861, 8.507], [2.983, 3.445, 8.507], [1.492, 6.029, 8.507], [7.458, 0.861, 8.507], [5.967, 3.445, 8.507], [4.475, 6.029, 8.507], [0.001, 0.002, 10.006], [-1.494, 2.581, 10.002], [-2.982, 5.172, 9.999], [2.988, 0.002, 10.005], [1.494, 2.58, 10.006], [0.006, 5.164, 9.999], [5.969, -0.001, 10.006], [4.474, 2.584, 10.006], [2.986, 5.167, 10.005], [-0.005, 1.718, 11.55], [-1.49, 4.304, 11.531], [-2.976, 6.899, 11.544], [2.987, 1.722, 11.569], [1.499, 4.296, 11.548], [0.011, 6.884, 11.542], [5.961, 1.721, 11.55], [4.478, 4.315, 11.548], [2.986, 6.889, 11.544], [1.496, 0.862, 11.551], [-0.0, 3.434, 11.538], [-1.479, 6.031, 11.532], [4.479, 0.862, 11.551], [2.986, 3.443, 11.55], [1.5, 6.02, 11.553], [7.453, 0.86, 11.56], [5.961, 3.451, 11.537], [4.481, 6.037, 11.553], [4.475, 7.76, 12.927], [7.426, 2.6, 12.902], [5.999, 5.193, 12.889], [-1.46, 7.732, 12.92], [1.478, 2.57, 12.927], [0.004, 5.131, 12.888], [1.49, 7.729, 12.928], [4.48, 2.608, 12.926], [3.0, 5.166, 12.926], [8.676, 5.989, 15.434], [6.144, 7.975, 15.338], [6.977, 11.386, 15.352], [3.069, 6.864, 15.32], [9.562, 9.036, 15.341], [1.136, 12.154, 15.44], [3.964, 10.292, 15.415], [2.972, 12.458, 18.269], [4.868, 6.925, 18.135], [5.566, 10.248, 18.19], [10.657, 5.817, 18.159], [8.062, 8.021, 18.128], [8.702, 11.327, 18.249], [2.334, 9.14, 18.16], [7.505, 6.366, 21.205], [4.947, 8.581, 21.205], [5.587, 11.903, 21.205], [1.751, 7.474, 21.205], [8.144, 9.688, 21.205], [-0.167, 13.01, 21.205], [2.39, 10.795, 21.205], [1.751, 12.641, 23.964], [3.669, 7.104, 23.964], [4.308, 10.426, 23.964], [9.422, 5.997, 23.964], [6.865, 8.212, 23.964], [7.505, 11.534, 23.964], [1.112, 9.319, 23.964]]}, "structure_relaxed_by_DFT": {"cell_angstrom": [[8.95, 0.0, 0.0], [-4.475, 7.751, 0.0], [0.0, 0.0, 29.464]], "elements": ["B", "B", "B", "B", "B", "B", "B", "B", "B", "B", "B", "B", "B", "B", "B", "B", "B", "B", "V", "V", "V", "V", "V", "V", "V", "V", "V", "B", "B", "B", "B", "B", "B", "B", "B", "B", "B", "B", "B", "B", "B", "B", "B", "B", "B", "V", "V", "V", "V", "V", "V", "V", "V", "V", "B", "B", "B", "B", "B", "B", "B", "B", "B", "B", "B", "B", "B", "B", "B", "B", "B", "B", "V", "V", "V", "V", "V", "V", "V", "V", "V", "Tl", "Tl", "Tl", "Tl", "Tl", "Tl", "Tl", "Tl", "Tl", "Tl", "Tl", "Tl", "Tl", "Tl", "Tl", "Tl", "Tl", "Tl", "Tl", "Tl", "Tl", "Tl", "Tl", "Tl", "Tl", "Tl", "Tl", "Tl"], "positions_angstrom": [[0.0, 1.723, 5.5], [-1.492, 4.307, 5.5], [-2.983, 6.89, 5.5], [2.984, 1.723, 5.5], [1.492, 4.307, 5.5], [0.0, 6.89, 5.5], [5.967, 1.723, 5.5], [4.475, 4.307, 5.5], [2.984, 6.89, 5.5], [1.492, 0.862, 5.5], [0.0, 3.446, 5.5], [-1.492, 6.029, 5.5], [4.475, 0.862, 5.5], [2.984, 3.446, 5.5], [1.492, 6.029, 5.5], [7.459, 0.862, 5.5], [5.967, 3.446, 5.5], [4.475, 6.029, 5.5], [-0.0, 0.0, 7.028], [-1.492, 2.584, 7.028], [-2.984, 5.168, 7.028], [2.983, 0.0, 7.028], [1.492, 2.584, 7.028], [-0.0, 5.168, 7.028], [5.967, 0.0, 7.028], [4.475, 2.584, 7.028], [2.983, 5.168, 7.028], [0.0, 1.722, 8.507], [-1.492, 4.306, 8.507], [-2.983, 6.89, 8.507], [2.983, 1.722, 8.507], [1.492, 4.306, 8.507], [0.0, 6.89, 8.507], [5.967, 1.722, 8.507], [4.475, 4.306, 8.507], [2.983, 6.89, 8.507], [1.492, 0.861, 8.507], [0.0, 3.445, 8.507], [-1.492, 6.029, 8.507], [4.475, 0.861, 8.507], [2.983, 3.445, 8.507], [1.492, 6.029, 8.507], [7.458, 0.861, 8.507], [5.967, 3.445, 8.507], [4.475, 6.029, 8.507], [-0.001, 0.0, 10.014], [-1.495, 2.582, 10.011], [-2.984, 5.17, 10.01], [2.985, 0.001, 10.014], [1.491, 2.58, 10.015], [0.001, 5.164, 10.01], [5.966, -0.001, 10.013], [4.472, 2.584, 10.014], [2.983, 5.166, 10.014], [-0.008, 1.718, 11.547], [-1.494, 4.304, 11.543], [-2.981, 6.896, 11.548], [2.982, 1.721, 11.56], [1.493, 4.298, 11.548], [0.005, 6.885, 11.541], [5.957, 1.72, 11.548], [4.474, 4.311, 11.542], [2.982, 6.888, 11.539], [1.493, 0.859, 11.548], [-0.004, 3.435, 11.543], [-1.486, 6.031, 11.542], [4.474, 0.863, 11.547], [2.978, 3.442, 11.544], [1.493, 6.022, 11.549], [7.451, 0.86, 11.552], [5.958, 3.449, 11.54], [4.476, 6.033, 11.55], [4.466, 7.759, 12.904], [7.432, 2.588, 12.884], [5.978, 5.181, 12.877], [-1.468, 7.746, 12.904], [1.473, 2.566, 12.908], [0.004, 5.147, 12.878], [1.485, 7.735, 12.9], [4.466, 2.606, 12.904], [2.994, 5.163, 12.898], [8.586, 6.007, 15.402], [6.069, 7.923, 15.273], [6.957, 11.398, 15.275], [3.012, 6.864, 15.244], [9.537, 9.024, 15.272], [1.108, 12.126, 15.41], [3.984, 10.334, 15.372], [3.03, 12.423, 18.275], [4.907, 6.892, 18.125], [5.639, 10.233, 18.161], [10.711, 5.778, 18.118], [8.078, 7.978, 18.102], [8.794, 11.263, 18.214], [2.403, 9.111, 18.117], [7.489, 6.388, 21.125], [4.932, 8.603, 21.125], [5.571, 11.925, 21.125], [1.735, 7.496, 21.125], [8.128, 9.71, 21.125], [-0.183, 13.032, 21.125], [2.375, 10.817, 21.125], [1.735, 12.663, 23.883], [3.653, 7.126, 23.883], [4.292, 10.448, 23.883], [9.407, 6.019, 23.883], [6.85, 8.234, 23.883], [7.489, 11.556, 23.883], [1.096, 9.341, 23.883]]}, "work_of_adhesion_is_capped": "The calculated work to part is larger than the metal's own work of cohesion, so the work of adhesion is the latter. The work to part is the interface's, and a margin of under about 0.1 J/m² doesn't settle which would break first.", "notes_on_the_results": {"warnings": ["Relaxed from where they part, the two sides would give 2.62 J/m². The work to part is less, since a side lies lower when it's relaxed as it was first made."]}, "run_times": ["search of a film's placings with PET-MAD (109 atoms): 52 s on 16 vCPUs (Intel Xeon).", "r²SCAN+rVV10 relaxation of a slab, 5 runs (28 to 109 atoms): 27 to 99 s each on 16 vCPUs (AMD EPYC, Intel Xeon)."]}